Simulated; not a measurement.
{"formula": "HfTe", "space_group": "I4_1md", "property": "Bader charges", "method": {"name": "r²SCAN, with Bader's analysis of the density", "program": "our DFT code", "known_error": "In our tests on over 100 crystals, our DFT code's and VASP's mean charges of an element differed by 0.01 e in the median, and by about 0.3 e at most, in perchlorates, where our DFT code's match a calculation with all the electrons."}, "notes": ["A Bader charge is not an oxidation state: in a salt it's usually smaller, and in an alloy it also counts how the atoms share the space.", "Our own script averages the atoms' charges, and gives any maximum of the density on a bond between two like atoms of a non-metal or metalloid to those atoms.", "Electrons between the atoms, as in an electride, count as an atom's unless the density has a maximum there.", "The values leave out spin–orbit coupling."], "caution": "The crystal's structure or ground state is in some doubt; see the notes after the results.", "values": {"mean_charges_e": {"Hf": 1.3, "Te": -1.3}, "mean_basin_volumes_Å3": {"Hf": 17.3, "Te": 29.7}}, "structure": {"cell": {"a": 3.791, "c": 13.076}, "sites": [["Hf", "4a", 0, 0, 0], ["Te", "4a", 0, 0, 0.4168]], "relaxed_in": "r²SCAN", "starting_structure": "a calculated one from the Alexandria database"}, "ground_state": {"method": "r²SCAN", "program": "our DFT code", "energy_above_hull_meV_per_atom": 66, "magnetic_order": "none"}, "notes_on_the_results": {"notes": ["The remaining notes are on the crystal's structure and ground state.", "Another structure of this formula, one from Alexandria in space group P4/nmm, lies 38 meV per atom below the crystal.", "The ground state's bands, in r²SCAN, touch or overlap only slightly, and that functional can close a real gap."]}, "run_times": {"this_property": ["Our DFT code, r²SCAN single point with Bader charges (4 atoms, 2,352 k-points): 45 s on 4 vCPUs (Intel Xeon)."]}}